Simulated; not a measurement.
{"formula": "GaVI4", "space_group": "P2/m", "property": "one free layer's structure and bands, and the energy to peel it off the crystal", "method": {"name": "r²SCAN+U+rVV10 (U = 1 eV on V)", "program": "dft", "known_error": "Layers with moments or a Hubbard U are all but untested against measurement, and in our tests of r²SCAN+rVV10 on others its exfoliation energies lay within the wide scatter of measurements for three crystals and 35% under the one measurement for a fourth, and of gapless layers only graphene has been compared, whose work function it put 0.3 eV too low."}, "notes": ["The layer's gap and levels depend on the Hubbard U, and on the program: in our tests on three such layers, two programs' gaps differed by 0.03 to 0.5 eV.", "The layer's values leave out spin–orbit coupling.", "The free layer keeps the order of spins that it has within the crystal, though the crystal as a whole is antiferromagnetic, and no other was tried.", "The shortest contact between the crystal's layers is I–I.", "The layer was relaxed with about 14 Å of vacuum between its images, keeping its symmetry, and wasn't tested for distortions or unstable vibrations. Its cell is converged to about 0.3% by its stress, with any steps made between relaxations in fixed cells.", "The space group and the ground state are the bulk crystal's, as are the sizes of the errors in the later notes, though their warnings about the method hold for the layer too.", "The remaining notes are on the crystal's structure and ground state.", "r²SCAN+U+rVV10 can choose the wrong magnetic order, or give one to a crystal that really has none."], "caution": "Some of these results are doubtful; see the notes after them.", "values": {"exfoliation_energy_meV_per_Å2": 13.6, "exfoliation_energy_meV_per_atom": 68, "exfoliation_energy_from_a_better_stacking_meV_per_Å2": 13.9, "layer_band_gap_eV": 0.0, "layer_states_at_fermi_level_per_eV_per_atom": 0.24, "layer_band_overlap_eV": 0.27, "layer_work_function_eV": 4.9, "layer_magnetic_order": "ferromagnetic", "layer_net_moment_μB_per_formula_unit": 2.21, "layer_thickness_between_outermost_nuclei_Å": 3.33, "layer_strain_when_freed_percent": {"least": -0.2, "greatest": 0.1}, "layer_spacing_in_the_crystal_Å": 6.72, "shortest_contact_between_layers_Å": 4.13}, "structure": {"free_layer": {"layer_group_in_its_standard_setting": "p2/m11", "cell": {"a": 4.1, "b": 7.256, "gamma": 90.0}, "columns": ["element", "x", "y", "height_Å", "moment_within_its_sphere_μB"], "atoms": [["Ga", 0.0, 0.0, 0.0, -0.2], ["V", 0.5, 0.5, 0.0, 2.6], ["I", 0.5, 0.8154, -1.663, -0.1], ["I", 0.0, 0.3405, -1.609, -0.07], ["I", 0.0, 0.6595, 1.609, -0.07], ["I", 0.5, 0.1846, 1.663, -0.1]], "relaxed_in": "r²SCAN+U+rVV10 (U = 1 eV on V)"}, "bulk_crystal": {"cell": {"a": 6.725, "b": 4.108, "c": 7.249, "beta": 91.37}, "sites": [["Ga", "1a", 0, 0, 0], ["V", "1f", 0, 0.5, 0.5], ["I", "2m", 0.2385, 0, 0.3447], ["I", "2n", 0.2474, 0.5, 0.8208]], "relaxed_in": "r²SCAN+U+rVV10 (U = 1 eV on V)", "starting_structure": "a calculated one from the Alexandria database"}}, "ground_state": {"method": "r²SCAN+U+rVV10", "program": "dft", "energy_above_hull_meV_per_atom": 68, "magnetic_order": "antiferromagnetic", "kind_of_order_is_decided_in_this_method": false}, "notes_on_the_results": {"notes": ["By an estimate from runs of rigid layers, the crystal would gain 0.2 meV/Å² by sliding its layers to another stacking.", "The layer's bands overlap only slightly, and the method makes gaps too narrow, so the real layer may have one.", "Its electrons with a Hubbard U keep the orbitals that they fill in the crystal.", "The remaining notes are on the crystal's structure and ground state.", "The magnetic order is undecided, since the lowest states are too close to rank with confidence.", "The crystal comes out as a metal with its U, which suits insulators: a U favours moments, and an order of charges or orbitals that would open a gap can be missed."]}, "run_times": {"this_property": ["r²SCAN+U+rVV10 single point, 9 runs (spin-polarised): from 21 s (6 atoms, 112 k-points, cell with vacuum) to 4.0 min (12 atoms, 560 k-points) on 16 vCPUs, summing to 15 min.", "r²SCAN+U+rVV10 relaxation in a fixed cell, 4 runs (6 atoms, 112 k-points, spin-polarised, cell with vacuum): from 28 s to 77 s (both of those: 4 steps) on 16 vCPUs, summing to 3.8 min.", "r²SCAN+U+rVV10 single point with band energies, 3 runs (6 atoms, 112 k-points, spin-polarised, cell with vacuum): from 21 s (bands at 27 k-points) to 34 s (bands at 118 k-points) on 16 vCPUs (AMD EPYC), summing to 80 s.", "Together these used 5.3 vCPU-hours."]}}